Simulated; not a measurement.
{"formula": "YRh6As4", "space_group": "P-6m2", "property": "optical response and colour of a metal", "method": {"name": "r²SCAN", "program": "dft", "known_error": "In our tests on 21 metals, its reflectance near 633 nm missed the measured one by 4 percentage points in the median, but by 19 to 28 in copper, TiN and AuAl₂, and in an earlier test by 38 in VN."}, "notes": ["The spectrum is that of independent particles, without local fields or spin–orbit coupling. The free electrons' damping isn't calculated, but taken as 0.1 eV. The transitions between bands are smeared by 0.1 eV, and their lifetimes, which would smooth peaks and dips, are left out.", "A reflectance is a flat surface's at normal incidence, and the colour is that of its mirror reflection in daylight. They and ε are means over polarisations. The film is free-standing and has that mean ε, and the sunlight is AM1.5G. The sphere is far smaller than the wavelength, and a value for a range is a mean over photon energy.", "The lowest plasmon is taken as the first energy at which ε₁ rises through zero with an ε₂ under 2, or under 5 if that zero is sharp. The strongest peak of energy loss can lie far higher. Over 8 eV ε₁ often grazes zero, so the plasmon can be many eV wide, and another zero could have counted. Its energy hasn't been tested against measurement."], "values": {"unscreened_plasma_energy_of_free_electrons_eV": 2.64, "least_unscreened_plasma_energy_over_polarisations_eV": 2.55, "polarisation_of_plasmon_and_onset": "none, as they are those of the mean ε", "lowest_plasmon_eV": 20.7, "interband_onset_eV": null, "reflectance_percent": {"450 nm": 46, "550 nm": 52, "633 nm": 50, "650 nm": 50}, "permittivity_at_633_nm": {"ε1": 11, "ε2": 22}, "interband_ε2": {"0.5 eV": 45, "0.75 eV": 27, "1 eV": 19, "1.25 eV": 21, "1.5 eV": 21, "2 eV": 22, "3 eV": 15, "5 eV": 9.9}, "colour_CIELAB": {"L*": 77, "a*": -4, "b*": 4, "C*": 5}, "sunlight_absorbed_by_an_opaque_piece_percent": 49, "daylight_through_a_10_nm_film_percent": 19, "width_of_hyperbolic_range_eV": 0.0, "absorption_of_a_small_sphere_in_water_um2_per_um3": {"400 to 700 nm": 12, "700 to 1350 nm": 4.6}, "mean_interband_ε2_from_800_to_2500_nm": 24}, "structure": {"cell": {"a": 7.199, "c": 3.809}, "sites": [["Y", "1a", 0, 0, 0], ["Rh", "3j", 0.5333, 0.4667, 0], ["Rh", "3k", 0.197, 0.803, 0.5], ["As", "1c", "1/3", "2/3", 0], ["As", "3k", 0.8108, 0.1892, 0.5]], "relaxed_in": "r²SCAN", "starting_structure": "a calculated one, made by putting other elements into a structure from the Materials Project or the Crystallography Open Database and relaxing it with the learned potential PET-OMat"}, "ground_state": {"method": "r²SCAN", "program": "dft", "energy_above_hull_meV_per_atom": 6, "magnetic_order": "none"}, "notes_on_the_results": {"notes": ["The free electrons' plasma energy is 2.64 eV (2.6 across c and 2.8 along c). The mean ε₁ first rises through zero at 0.82 eV, but with an ε₂ of 23 that is too damped to count as a plasmon. The lowest zero that is sharp, or has little loss, is the plasmon at 20.70 eV.", "The mean ε₂ of the transitions between bands is already over 1 at 0.3 eV, the lowest energy that is looked at, so no onset is given. A clear window, in which it stays under 1 just above the plasmon, is looked for only where the plasmon lies under 5 eV.", "The absorption of a small sphere of it in water has no strong, clear peak between 0.5 and 5 eV, but rises to 48 μm² per μm³ by 5 eV. The sphere's plasmon needs ε₁ near −3.5 and a small ε₂.", "From 6.28 eV to 6.62 eV, ε₁ is negative for one polarisation and positive for another, and that is the widest of several such stretches. But to count as hyperbolic it has to be larger in size than ε₂ in both, and no such range is 0.05 eV wide. Within that stretch it comes nearest at 6.44 eV, where ε is −0.50 + 7.4i across c and 1.0 + 7.5i along c."]}, "run_times": {"this_property": ["r²SCAN single point with independent-particle optics (11 atoms, 432 k-points, 175 bands, k·p interpolation between the k-points): 3.2 min on 4 vCPUs (Intel Xeon)."]}}